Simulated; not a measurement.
{"property": "capture of carriers at a defect's level", "host": "bixbyite In₂O₃", "formula": "In2O3", "space_group": "Ia-3", "defect": "Rh on a site of In", "symbol": "Rh_In", "level": "(+1/0)", "lies_on": "site 1 of In's 2 kinds (6 O at a mean 2.18 Å in the crystal)", "series": ["Capture at the levels of Rh_In in bixbyite In₂O₃", "Capture at the (+1/0) level of Rh_In in bixbyite In₂O₃, alone and with a neighbouring defect", "Capture at the (+1/0) level of defects on a site of In in bixbyite In₂O₃", "Capture at the (+1/0) level of Rh on a cation's site, in several hosts"], "method": "Every value is calculated by DFT, and not measured, in our plane-wave PAW DFT code. Each is under its method's name: the screened hybrid HSE06; DD-r²SCAN, which is r²SCAN with a share of 1/ε∞ = 0.232 of unscreened exact exchange; the middle-range hybrid HISS; or plain r²SCAN, whose gap is too narrow. The cell has 160 sites, on r²SCAN's lattice, with one mean-value k-point and smooth cutoffs centred on 510 eV (HSE06 and HISS) and 540 eV (DD-r²SCAN and r²SCAN). Each charge's start came from a search of many sites, shapes and spins in r²SCAN and HSE06. HSE06 relaxed those starts. To find two states that a downhill path joins, one charge's structure is then given the other charge and relaxed. Each method relaxed both states at those spins, and followed each along the line through the minima, with closed shells kept unpolarised. Lower electronic states were searched for at both minima's structures, and not at the other points. The points take a looser SCF tolerance than the default, which moved a test's energy by under 0.2 meV. Where the carrier leaves its orbital on the defect, the difference of the two curves is extended as a straight line. Levels have Kumagai and Oba's correction (Phys. Rev. B 89, 195205), and count from that method's own band edges. The ions beyond the cell are added, as a second vibration that a point charge displaces, to the relaxation energies, Huang–Rhys factors, light, barriers and cross-sections. Cross-sections follow Alkauskas, Yan and Van de Walle (Phys. Rev. B 90, 075202), on each method's anharmonic curves. All take HSE06's electron–phonon coupling with the bands within 26 meV of the edge, uncorrected for the cell's charge, and a point charge's Sommerfeld factor at HSE06's harmonic mean mass. That analysis is by our own code. There is no spin–orbit coupling, dispersion term, vibrational entropy or narrowing of the gap by vibrations.", "lab_check": {"result": "This kind missed most of the marks that were set before it was compared with measurements. Only its levels passed. The figures are HSE06's, mostly for Si, Ge and GaN, and no gate oxide or silicon nitride was checked.", "levels": "Passed in HSE06 and DD-r²SCAN, and missed in the other two. 55 of 57 were found, and missed by 0.13 eV on average (10% of the gap), and by up to 0.67. DD-r²SCAN's missed by 0.13, HISS's by 0.18 and r²SCAN's by 0.28. Differences within a host missed by 0.14 eV, which is 90% of their mean size, though those over 0.2 eV had the right sign in 93% of pairs. The only three in oxides (Ga₂O₃ and ZnO) were all about 0.4 eV too shallow (34 to 71% of their depth). HSE06's gaps of GaN and AlN are 8% too narrow, and the other hybrids' 5 to 16% too wide. Oxides' gaps may be further off.", "relaxation_energies": "Missed. 20 were too large by 0.17 eV on average (53% of the measured mean), as an offset and not a factor, and the other hybrids' were larger still. In GaN about 0.07 eV of that comes from how the measured ones are defined. Changes within a host were good to 28%, and those over 0.1 eV had the right sign in 96% of pairs. Ten phonon energies were 37% too low, largely as they leave out the ions beyond the cell.", "light": "Missed. All 16 energies were too low, by 0.45 eV on average (17%; DD-r²SCAN's missed by 12% and HISS's by 11%) and by up to 1.3 in ZnO, though changes over 0.2 eV within a host all had the right sign. Ten widths in GaN were within 11% on average, but their order was unreliable.", "cross_sections": "Missed badly. 30 of 44 got a value. The 16 that release under three times their relaxation energy were off by a median factor of 10, and by up to 10⁵. The other 14 were off by a median factor of about 6,000, and by up to 10¹⁰ or more, nearly all too low, as were all 7 at attractive centres.", "barriers": "Missed. The cross-sections' own had a value for only 11, which missed by 0.02 eV on average, or as much as their size. Of the 16 classical barriers on the curves, 8 were under 0.1 eV, and the rest were 0.12 to 2.3 eV. So a high barrier or a small cross-section here doesn't show that the real capture is slow."}, "known_error": "A random sample, of 69 levels of 25 defects, was repeated in HSE06 in a cell about twice as large, at one k-point. In gaps over 2 eV the levels moved by 0.3% of the gap on average, the relaxation energies by 1.5% of their mean and the barriers by 5% of theirs. In narrower gaps those were 1.3%, 7% and 27%, the last mostly in a few cases. Cross-sections typically moved under twofold, but at worst by over 10⁵ (in Ge). By the later, fuller set of those repeats, about one in nine distances between the minima, and one in seven Huang–Rhys factors, moved by 10% or more. Searching 26 crossings in all coordinates changed their barriers by about 20% of their mean, and lowered 5 by over 0.1 eV. In a small cell, VASP's HSE06 repeated 172 sums of the two relaxation energies to 0.3% of their mean in the wider gaps, and to 0.5% in the narrower. In one more it ended in another electronic state, and was 55% higher. A barrier that rests on an extended curve is rough. Searching 47 defects again, with three times the random moves, found a state that was over 0.1 eV lower at 5 of their 154 stable charges (3%), all in oxides.", "definitions": "Q is the mass-weighted distance along the straight line from the higher charge's minimum (x = 0) to the lower's (x = 1). A charge's relaxation energy is its energy at the other's structure above its own minimum. Its phonon energy is from the cell's curvature along Q about that minimum, and its Huang–Rhys factor counts the phonons in its relaxation. A barrier on the curves is the least classical energy at which the two states meet, with the carrier at its band's edge. Tunnelling or a crossing off the line can make a real activation energy far lower, and a repulsive centre's field adds to it. Marcus's is (released − λ)²/4λ, for the mean relaxation energy λ, where the two are within twofold. A capture is inverted if it releases more than the final charge's relaxation energy. Light's energies are vertical ones, between the level and that band's edge. They're given where they lie in the gap and both charges keep the carrier on the defect, and don't show that it glows. A width is at half height, for a Gaussian. It takes one vibration along the line for all those in the cell, and so is narrower than they would give wherever soft and stiff ones both take part. A cross-section is for direct capture by many phonons alone, into one final structure, and is the coefficient over √(3kT/m), with the density-of-states mass. It leaves out capture through excited or hydrogen-like states, other vibrations, Auger capture and light, so a real one can be far larger. The carrier is taken to be in its band, though many oxides trap holes by themselves. A host's atom between the sites, with an empty site beside it, has sometimes just swung aside by about 1 Å, with its bonds whole. A small v is a vacancy.", "notes_with_values_in_HSE06_unless_they_name_another_method": ["In this host HSE06 traps a hole with no defect, about 0.12 eV from its band's edge. So a defect binds one only by as much as its level is deeper than that."], "band_gap_eV": {"HSE06": 2.6, "DD-r²SCAN": 3.52, "HISS": 3.55, "r²SCAN": 1.67}, "level_above_valence_band_eV": {"HSE06": 1.4, "DD-r²SCAN": 1.83, "HISS": 1.67, "r²SCAN": 0.96}, "distance_between_the_minima_u½Å": {"HSE06": 1.31, "DD-r²SCAN": 1.33, "HISS": 1.36, "r²SCAN": 1.23}, "longest_move_of_an_atom_Å": {"HSE06": 0.09, "DD-r²SCAN": 0.09, "HISS": 0.1, "r²SCAN": 0.09}, "part_of_each_relaxation_energy_from_ions_beyond_the_cell_eV": 0.22, "states": [{"charge": 1, "net_spin_μB": 1, "structure_in_HSE06": "One Rh lies on a 6-fold site of In, with 6 O at 1.99 to 2.05 Å.", "relaxation_energy_eV": {"HSE06": 0.66, "DD-r²SCAN": 0.69, "HISS": 0.75, "r²SCAN": 0.55}, "phonon_energy_meV": {"HSE06": 48, "DD-r²SCAN": 50, "HISS": 51, "r²SCAN": 46}, "Huang_Rhys_factor": {"HSE06": 12.0, "DD-r²SCAN": 13.0, "HISS": 13.0, "r²SCAN": 10.0}}, {"charge": 0, "net_spin_μB": 0, "structure_in_HSE06": "One Rh lies on a 6-fold site of In, with 6 O at 2.07 Å.", "relaxation_energy_eV": {"HSE06": 0.69, "DD-r²SCAN": 0.74, "HISS": 0.79, "r²SCAN": 0.6}, "phonon_energy_meV": {"HSE06": 47, "DD-r²SCAN": 49, "HISS": 50, "r²SCAN": 46}, "Huang_Rhys_factor": {"HSE06": 13.0, "DD-r²SCAN": 14.0, "HISS": 15.0, "r²SCAN": 11.0}}], "electron_capture": {"reaction": "Rh_In(+1) + e⁻ → Rh_In(0)", "centre": "attractive", "energy_released_eV": {"HSE06": 1.21, "DD-r²SCAN": 1.69, "HISS": 1.88, "r²SCAN": 0.71}, "barrier_on_the_curves_eV": {"r²SCAN": 0.0}, "Marcus's_barrier_eV": {"HSE06": 0.11, "DD-r²SCAN": 0.33, "HISS": 0.39, "r²SCAN": 0.01}, "emitted_light_eV": {"HSE06": 0.51, "DD-r²SCAN": 0.95, "HISS": 1.08, "r²SCAN": 0.11}, "its_width_at_0_K_eV": {"DD-r²SCAN": 0.48, "HISS": 0.5}, "absorbed_light_that_frees_the_carrier_eV": {"HSE06": 1.86, "DD-r²SCAN": 2.38, "HISS": 2.63, "r²SCAN": 1.26}, "doubts_on_the_cross_section": "An attractive centre often captures much faster through its hydrogen-like states.", "direct_multiphonon_cross_section_at_300_K_cm²": {"HSE06": 1e-16, "DD-r²SCAN": 1.3e-18, "HISS": 4.2e-19, "r²SCAN": 6.7e-16}, "its_range_among_the_hybrids_in_decades": 2.4, "in_HSE06": {"coupling_eV_per_u½Å": 0.0063, "coupling_taken_at": "Rh_In(0)", "Sommerfeld_factor_at_300_K": 7.3, "coefficient_at_300_K_cm³_per_s": 2.5e-09, "cross_section_cm²": {"150 K": 1.4e-16, "450 K": 1e-16}, "its_activation_energy_near_300_K_eV": 0.0}}, "hole_capture": {"reaction": "Rh_In(0) + h⁺ → Rh_In(+1)", "centre": "neutral", "energy_released_eV": {"HSE06": 1.4, "DD-r²SCAN": 1.83, "HISS": 1.67, "r²SCAN": 0.96}, "Marcus's_barrier_eV": {"HSE06": 0.19, "DD-r²SCAN": 0.44, "HISS": 0.26, "r²SCAN": 0.06}, "emitted_light_eV": {"HSE06": 0.74, "DD-r²SCAN": 1.14, "HISS": 0.92, "r²SCAN": 0.41}, "its_width_at_0_K_eV": {"HSE06": 0.42, "DD-r²SCAN": 0.44, "HISS": 0.46}, "absorbed_light_that_frees_the_carrier_eV": {"HSE06": 2.09, "DD-r²SCAN": 2.57, "HISS": 2.46, "r²SCAN": 1.56}, "direct_multiphonon_cross_section_at_300_K_cm²": {"HSE06": 1e-17, "DD-r²SCAN": 6.5e-20, "HISS": 2.7e-18, "r²SCAN": 1.4e-16}, "its_range_among_the_hybrids_in_decades": 2.2, "in_HSE06": {"coupling_eV_per_u½Å": 0.033, "coupling_taken_at": "Rh_In(0)", "Sommerfeld_factor_at_300_K": 1.0, "coefficient_at_300_K_cm³_per_s": 5.4e-11, "cross_section_cm²": {"150 K": 6.4e-18, "450 K": 2.2e-17}, "its_activation_energy_near_300_K_eV": 0.04}}, "agreement_between_methods": {"the_level_lies": {"in the gap's upper half": "HSE06, DD-r²SCAN and r²SCAN", "in the gap's lower half": "HISS"}, "the_lower_barrier_on_the_curves_is": {"the electron's": "HSE06, DD-r²SCAN and r²SCAN", "neither, within 0.05 eV or both too high": "HISS"}, "the_electron's_capture_is": {"inverted": "HSE06, DD-r²SCAN, HISS and r²SCAN"}, "the_hole's_capture_is": {"inverted": "HSE06, DD-r²SCAN, HISS and r²SCAN"}, "range_of_λ_among_the_hybrids_as_percent_of_its_mean": 14}, "atoms_in_HSE06": {"orbital_that_takes_the_carrier": "By Löwdin's projections at x = 0.5 and one k-point, which can make like atoms differ, it has 72% on Rh1 (mostly d), and 1% on the half of the atoms that is furthest from the defect.", "bonds_and_near_distances_that_change_most_Å_from_+1_to_0": ["O1–Rh1 1.991 → 2.074", "O2–Rh1 1.991 → 2.074", "In2–O1 2.287 → 2.215", "In1–O2 2.287 → 2.215", "O3–Rh1 2.004 → 2.074", "O4–Rh1 2.004 → 2.074"], "columns": "atom | place at x = 0, in Å from the defect's middle | move to x = 1, in Å | moments at x = 0 and 1, in μB | Bader charges likewise", "nearest_atoms": ["Rh1 | 0.00 0.00 0.00 | 0.00 0.00 0.00 | 0.75 0.00 | 1.73 1.42", "O1 | 1.31 1.24 -0.84 | 0.03 0.06 -0.07 | 0.06 0.00 | -1.17 -1.22", "O2 | -1.31 -1.24 0.84 | -0.03 -0.06 0.07 | 0.06 0.00 | -1.17 -1.22", "O3 | -1.28 0.85 -1.28 | -0.02 0.06 -0.06 | 0.03 0.00 | -1.18 -1.22", "O4 | 1.28 -0.85 1.28 | 0.02 -0.06 0.06 | 0.03 0.00 | -1.18 -1.22", "O5 | 0.89 -1.33 -1.29 | 0.02 -0.01 -0.01 | -0.01 0.00 | -1.19 -1.22", "O6 | -0.89 1.33 1.29 | -0.02 0.01 0.01 | -0.01 0.00 | -1.19 -1.22", "In1 | 0.02 -2.53 2.18 | 0.00 0.02 -0.01 | 0.01 0.00 | 1.97 1.96", "In2 | -0.02 2.53 -2.18 | 0.00 -0.02 0.01 | 0.01 0.00 | 1.97 1.96"]}, "curves_in_HSE06": {"columns": "x | Q in u½Å | the cell's energy in eV above its own minimum, of Rh_In(+1) | of Rh_In(0). Brackets mark a point that the curve leaves out, as one charge's electrons are changing their state there or before it, and a dash one that wasn't obtained.", "points": ["-2.22 | -2.91 | 2.614 | (4.863)", "-1.65 | -2.17 | 1.411 | (3.406)", "-1.10 | -1.45 | 0.610 | 2.132", "-0.55 | -0.72 | 0.147 | 1.143", "0.00 | 0.00 | 0.000 | 0.472", "0.25 | 0.33 | 0.030 | 0.264", "0.50 | 0.66 | 0.116 | 0.117", "0.75 | 0.98 | 0.254 | 0.029", "1.00 | 1.31 | 0.433 | 0.000", "1.55 | 2.03 | 0.983 | 0.138", "2.14 | 2.81 | (1.841) | 0.596", "2.76 | 3.62 | – | 1.396", "3.41 | 4.47 | – | 2.596"]}, "host_crystal": {"primitive_cell_Å": ["5.0785 5.0785 5.0785", "5.0785 -5.0785 -5.0785", "-5.0785 5.0785 -5.0785"], "supercell_matrix": [[-1, 1, 0], [-1, -1, -2], [-1, -2, -1]], "nearest_image_Å": 14.4, "means_over_directions_in_r²SCAN": {"optical_permittivity": 4.31, "static_permittivity": 10.5, "mean_longitudinal_optical_phonon_meV": 70}, "masses_of_one_band_and_valley_in_HSE06": {"electron": {"density_of_states": 0.22, "harmonic_mean": 0.22}, "hole": {"density_of_states": 5.0, "harmonic_mean": 4.4}}}, "run_times": ["HSE06 relaxation and search for lower electronic states in our DFT code, 3 runs (160 atoms): 29 to 53 s each on one H100.", "HSE06 in our DFT code: both charges' relaxations, the points of both curves, and the searches for lower electronic states (160 atoms): 284 s on one H100.", "HSE06 relaxation of the perfect supercell, and band edges in the primitive cell, in our DFT code (160 atoms): 18 s on one H200.", "HSE06 electron–phonon couplings with the band edges in our DFT code (160 atoms): 278 s on one H100.", "DD-r²SCAN in our DFT code: both charges' relaxations, the points of both curves, and the searches for lower electronic states (160 atoms): 377 s on one H100.", "DD-r²SCAN relaxation of the perfect supercell, and band edges in the primitive cell, in our DFT code (160 atoms): 17 s on one H100.", "HISS in our DFT code: both charges' relaxations, the points of both curves, and the searches for lower electronic states (160 atoms): 376 s on one H100.", "HISS relaxation of the perfect supercell, and band edges in the primitive cell, in our DFT code (160 atoms): 38 s on one H200.", "r²SCAN in our DFT code: both charges' relaxations, the points of both curves, and the searches for lower electronic states (160 atoms): 1,372 s on 32 vCPUs (AMD EPYC 9755).", "r²SCAN relaxation of the perfect supercell, and band edges in the primitive cell, in our DFT code (160 atoms): 28 s on 32 vCPUs (AMD EPYC)."]}